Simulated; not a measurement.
{"formula": "Rb3LuSb2O6", "space_group": "P-3m1", "property": "electric field gradients and quadrupole couplings", "method": {"name": "r²SCAN", "program": "dft", "known_error": "In our tests on 74 crystals, 83 quadrupole couplings of various elements lay typically 10% from the measured ones, and within 25% four times in five, though small ones can be far off."}, "notes": ["The gradients are for atoms at rest. Vzz is the tensor's principal value of largest size. A coupling is the size of eQVzz/h, for the isotope's tabulated quadrupole moment Q (Stone, IAEA, INDC(NDS)-0833, 2021). A site's number counts its element's sites in the structure's order.", "Spin–orbit coupling is left out, which can move the gradients at and beside Lu and Sb. In our tests it moved some heavy elements' by next to nothing, and Bi's in Bi₂Se₃ by over half.", "The remaining notes are on the crystal's structure and ground state.", "The gap in r²SCAN is typically 20 to 30% too narrow, by our tests."], "structure": {"cell": {"a": 6.077, "c": 7.424}, "sites": [["Rb", "1a", 0, 0, 0], ["Rb", "2d", "1/3", "2/3", 0.3409], ["Lu", "1b", 0, 0, 0.5], ["Sb", "2d", "1/3", "2/3", 0.8], ["O", "6i", 0.1712, 0.8288, 0.6768]], "relaxed_in": "r²SCAN", "starting_structure": "a guess, made by putting other elements into another crystal's structure, and relaxing or resizing it with learned potentials"}, "values": {"sites": {"Rb1": {"Vzz_1e21_V_per_m2": -10.3, "asymmetry": 0.0, "isotope": "87Rb", "quadrupole_coupling_size_MHz": 33.2, "highest_NQR_line_MHz": 16.6}, "Rb2": {"Vzz_1e21_V_per_m2": 5.26, "asymmetry": 0.0, "isotope": "87Rb", "quadrupole_coupling_size_MHz": 17.0, "highest_NQR_line_MHz": 8.48}, "Lu": {"Vzz_1e21_V_per_m2": -1.29, "asymmetry": 0.0, "isotope": "175Lu", "quadrupole_coupling_size_MHz": 109, "highest_NQR_line_MHz": 23.3}, "Sb": {"Vzz_1e21_V_per_m2": -30.2, "asymmetry": 0.0, "Vzz_axis": "along c", "isotope": "121Sb", "quadrupole_coupling_size_MHz": 397, "highest_NQR_line_MHz": 119}, "O": {"Vzz_1e21_V_per_m2": 8.27, "asymmetry": 0.1, "isotope": "17O", "quadrupole_coupling_size_MHz": 5.12, "highest_NQR_line_MHz": 1.53}}}, "ground_state": {"method": "r²SCAN", "program": "dft", "energy_above_hull_meV_per_atom": 0, "magnetic_order": "none"}, "notes_on_the_results": {"notes": ["By Löwdin's projections, Sb's p orbital along the axis of Vzz holds 1.03 electrons, and the two across it 0.60 each on average. These counts move charge from anions to cations, so they compare only between sites with like neighbours, and to about 0.03 electron. In our tests such counts followed large changes of a gradient, but not always those of about 10%."]}, "run_times": {"this_property": ["r²SCAN single point with electric field gradients (12 atoms, 144 k-points): 16 s on 4 vCPUs (Intel Xeon).", "r²SCAN single point (12 atoms, 144 k-points): 22 s on 4 vCPUs (Intel Xeon).", "Together these used 2.5 vCPU-minutes."]}}